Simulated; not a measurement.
{"formula": "Mg2TiPd3", "space_group": "P4/mmm", "property": "Bader charges", "method": {"name": "r²SCAN, with Bader's analysis of the density", "program": "our DFT code", "known_error": "In our tests on over 100 crystals, our DFT code's and VASP's mean charges of an element differed by 0.01 e in the median, and by about 0.3 e at most, in perchlorates, where our DFT code's match a calculation with all the electrons."}, "notes": ["Sites are numbered by element in the order of the structure's list, and are given only where an element's atoms differ by 0.05 e or more.", "A Bader charge is not an oxidation state: in a salt it's usually smaller, and in an alloy it also counts how the atoms share the space.", "Our own script averages the atoms' charges, and gives any maximum of the density on a bond between two like atoms of a non-metal or metalloid to those atoms.", "Electrons between the atoms, as in an electride, count as an atom's unless the density has a maximum there."], "values": {"mean_charges_e": {"Mg": 1.58, "Ti": 1.51, "Pd": -1.56}, "charges_of_unlike_sites_e": {"Pd1": -1.66, "Pd2": -1.5}, "mean_basin_volumes_Å3": {"Mg": 5.7, "Ti": 9.8, "Pd": 24.8}}, "structure": {"cell": {"a": 3.116, "c": 9.832}, "sites": [["Mg", "2g", 0, 0, 0.3342], ["Ti", "1a", 0, 0, 0], ["Pd", "1d", 0.5, 0.5, 0.5], ["Pd", "2h", 0.5, 0.5, 0.1549]], "relaxed_in": "r²SCAN", "starting_structure": "a calculated one from the Alexandria database"}, "ground_state": {"method": "r²SCAN", "program": "our DFT code", "energy_above_hull_meV_per_atom": 9, "magnetic_order": "none"}, "run_times": {"this_property": ["Our DFT code, r²SCAN single point with Bader charges (6 atoms, 968 k-points): 14 s on 4 vCPUs (AMD EPYC)."]}}